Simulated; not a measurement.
{"formula": "Sc2MgIr4In", "space_group": "P4/mmm", "property": "relaxed structure and formation energy", "method": {"name": "r²SCAN", "program": "our DFT code", "known_error": "On alloys and other crystals with few anions or none in our tests, it missed measured formation enthalpies by 0.05 eV per atom and volumes by 1.5% on average. Its competing phases and elements may have used any of our builds. Put on one zero, their energies agreed within 0.13 meV per atom in nine of ten, but about one magnetic run in fifty ended in another state."}, "notes": ["A learned potential took the relaxation's first steps, and DFT finished it. No distortion of lower symmetry was looked for, except any that an order of spins or orbitals brings, so the crystal may be unstable against one.", "The values with spin–orbit coupling rest on a further run, with no atom moved. All the others leave it out. In our tests on six compounds, our DFT code and VASP differed by 0.01 eV per atom on average in the coupling's effect on the formation energy.", "The hull is built from a list of measured and predicted phases of these elements, in the same method. Most of those were relaxed by a learned potential and then loosely by DFT, which in a few left the potential's cell as it was.", "In our tests the cohesive energies of 22 transition metals missed by 0.4 eV per atom on average, and a compound carries its elements' errors in proportion.", "The states at the Fermi level are averaged over about 0.1 eV.", "A label such as Sc1 counts that element's sites, in the structure's order.", "The formation energy is relative to hcp Sc (ferromagnetic in r²SCAN, unlike the real metal; the moments lower that metal by about 40 meV per Sc atom), hcp Mg, fcc Ir and tetragonal In.", "Our list of phases has no other structure of this formula, so none was compared."], "values": {"formation_energy_eV_per_atom": -0.757, "energy_above_hull_meV_per_atom": 1, "cohesive_energy_eV_per_atom": 5.84, "band_gap_eV": 0.0, "states_at_fermi_level_per_eV_per_atom": 0.32, "unenhanced_sommerfeld_coefficient_mJ_per_K2_per_mol_of_atoms": 0.74, "density_g_per_cm3": 12.86, "volume_Å3_per_atom": 16.1, "magnetic_order": "none", "formation_energy_with_spin_orbit_eV_per_atom": -0.732, "band_gap_with_spin_orbit_eV": 0.0, "states_at_fermi_level_with_spin_orbit_per_eV_per_atom": 0.29, "dimensions_of_bonding": 3, "is_polar": false, "nearest_neighbours_Å": {"Mg–Ir": 2.74, "Sc–Ir": 2.74, "Ir–In": 2.77}, "neighbours": {"Sc1": "8 Ir at 2.77 Å, 2 Mg at 3.18 Å and 4 In at 3.18 Å", "Sc2": "8 Ir at 2.74 Å, 2 In at 3.18 Å and 4 Mg at 3.18 Å", "Mg": "8 Ir at 2.74 Å and 6 Sc at 3.18 Å", "Ir": "4 Sc (2 at 2.74 and 2 at 2.77 Å), 2 Mg at 2.74 Å, 2 In at 2.77 Å and 6 Ir (1 at 3.12, 4 at 3.18 and 1 at 3.24 Å)", "In": "8 Ir at 2.77 Å and 6 Sc at 3.18 Å"}, "lowest_mixture_of_other_formulas": [{"formula": "ScIr2", "space_group": "P6_3/mmc", "share_of_atoms": 0.3, "formation_energy_eV_per_atom": -0.848, "structure_is_from": "OQMD"}, {"formula": "MgIrIn", "space_group": "P4_2/mmc", "share_of_atoms": 0.3, "formation_energy_eV_per_atom": -0.412, "structure_is_by_analogy": true}, {"formula": "Sc5MgIr6", "space_group": "Immm", "share_of_atoms": 0.3, "formation_energy_eV_per_atom": -1.022, "structure_is_from": "Alexandria"}, {"formula": "ScIr2In", "space_group": "Fm-3m", "share_of_atoms": 0.1, "formation_energy_eV_per_atom": -0.734, "structure_is_from": "the Materials Project"}], "energy_above_that_mixture_meV_per_atom": 1}, "structure": {"cell": {"a": 4.501, "c": 6.36}, "sites": [["Sc", "1a", 0, 0, 0], ["Sc", "1d", 0.5, 0.5, 0.5], ["Mg", "1b", 0, 0, 0.5], ["Ir", "4i", 0, 0.5, 0.2551], ["In", "1c", 0.5, 0.5, 0]], "relaxed_in": "r²SCAN", "before_relaxation": {"source": "a calculated one from the Open Quantum Materials Database", "space_group": "P4/mmm", "cell": {"a": 4.53, "c": 6.415}, "sites": [["Sc", "1a", 0, 0, 0], ["Sc", "1d", 0.5, 0.5, 0.5], ["Mg", "1b", 0, 0, 0.5], ["Ir", "4i", 0, 0.5, 0.2548], ["In", "1c", 0.5, 0.5, 0]]}}, "notes_on_the_results": {"notes": ["The ScIr₂ in the mixture lies 37 meV per atom below a measured form, which is in space group Fd-3m (COD 2310175).", "The relaxed crystal is itself among the listed phases, one from OQMD.", "No lower state came from starting with parallel spins."]}, "run_times": {"relaxation_and_ground_state": ["The learned potential PET-MAD, first guess at the structure, which DFT may not use (8 atoms): 16 s on 4 vCPUs (AMD EPYC).", "Our DFT code, r²SCAN single point, 5 runs (8 atoms): from 7 s (256 k-points, light settings) to 17 s (640 k-points) on 4 vCPUs (AMD EPYC), summing to 57 s.", "Our DFT code, r²SCAN relaxation (8 atoms, 294 k-points, 4 steps): 14 s on 4 vCPUs (AMD EPYC).", "Our DFT code, r²SCAN single point with band energies (8 atoms, 360 k-points, bands at 186 k-points): 14 s on 4 vCPUs (AMD EPYC).", "Our DFT code, r²SCAN single point with density of states (8 atoms, 245 k-points, 1,960-point k-mesh for the density of states): 12 s on 4 vCPUs (AMD EPYC).", "Our DFT code, r²SCAN+SOC single point with density of states (8 atoms, 245 k-points, 1,960-point k-mesh for the density of states): 19 s on 16 vCPUs (AMD EPYC).", "Together these used 13 vCPU-minutes."]}}